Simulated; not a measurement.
{"formula": "Bi4GeTe7", "space_group": "P-3m1", "property": "the gap and the moments in a hybrid functional", "method": {"name": "a hybrid functional, starting from the crystal as relaxed in r²SCAN+rVV10", "program": "dft", "settings": {"hybrid": "r2SCANh"}, "run_in": "r²SCANh", "as_run": ["The DFT code calculated the crystal as relaxed in r²SCAN+rVV10, with no atom moved, in r²SCANh, which has 10% exact exchange at every range, with the rest of exchange and correlation from r²SCAN."], "in_general": "Bands and any moments are made self-consistent in the hybrid from the ground state's magnetic order, with atoms held and without spin–orbit coupling. The less a crystal screens, the more exact exchange it needs. In our tests against 125 nonmagnetic solids' measured gaps, HSE06 was mostly nearer where PBE0 gave under 5 eV, which averaged 0.5 too wide. PBE0 was nearer above. Beyond 6.5 eV both fell short. The DFT code gives the levels and the moments, and our own scripts find the band edges among them.", "caveats": ["Spin–orbit coupling, which is left out, may narrow or close this gap. In our tests on 266 insulators with bismuth, pooled over methods from PBE and r²SCAN to hybrids and G₀W₀, it took 0.45 eV off the gap in the median, and up to 1.7.", "The real crystal has Ge and Bi partly mixed. This is an ordered model of it."]}, "notes": ["The DFT code calculated the crystal as relaxed in r²SCAN+rVV10, with no atom moved, in r²SCANh, which has 10% exact exchange at every range, with the rest of exchange and correlation from r²SCAN."], "values": {"band_gap_by_r²SCANh_in_eV": 1.12}, "structure": {"cell": {"a": 4.359, "c": 24.436}, "sites": [["Bi", "2d", "1/3", "2/3", 0.1523], ["Bi", "2d", "1/3", "2/3", 0.4159], ["Ge", "1a", 0, 0, 0], ["Te", "1b", 0, 0, 0.5], ["Te", "2c", 0, 0, 0.2231], ["Te", "2d", "1/3", "2/3", 0.6549], ["Te", "2d", "1/3", "2/3", 0.9329]], "relaxed_in": "r²SCAN+rVV10", "starting_structure": "a calculated one from the Materials Project"}, "notes_on_the_results": {"notes": ["Band gap (r²SCANh): 1.12 eV, direct, at A. Spin–orbit coupling, which is left out, may narrow or close this gap. In our tests on 266 insulators with bismuth, pooled over methods from PBE and r²SCAN to hybrids and G₀W₀, it took 0.45 eV off the gap in the median, and up to 1.7. r²SCAN+rVV10's own gap is 0.79 eV, and direct."]}, "run_times": {"this_calculation": ["r²SCANh single point (12 atoms, 36 k-points): 53 s on 16 vCPUs (AMD EPYC).", "r²SCANh single point with band energies (12 atoms, 36 k-points, bands at 5 k-points): 52 s on 16 vCPUs (AMD EPYC).", "Together these used 28 vCPU-minutes."]}}